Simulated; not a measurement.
{"material": "amorphous Ge₀.₇Sm₀.₃O₁.₈₅ on GaN", "family": "amorphous insulators on GaN and silicon carbide", "design": {"channel": "GaN", "host": "Ge", "guest": "Sm", "share": 0.3, "nitrogen": 0}, "what": "one periodic stack of amorphous Ge₀.₇Sm₀.₃O₁.₈₅ and GaN(0001), with two interfaces", "formula": "Ga120Sm12Ge28H18N120O83", "method": "Quenched from the melt with the learned potential PET-MAD, and partly relaxed in r²SCAN (our DFT code) with the channel's inner planes held. The barriers use this stack's line-up, HSE06 edges for the channel, and dielectric-dependent PBE0 edges for the vibrating glass. The channel is two mirrored halves, whose backs are capped with hydrogen and face each other across a gap.", "check_against_measurements": {"summary": "Barriers for holes were compared with 18 photoemission values from three groups, mostly of simple oxides on GaN. A change of insulator within one group's values was 0.63 eV off, against 1.03 eV for predicting no change, but among the metal oxides alone it was hardly better than predicting no change. Barriers for electrons failed the same check (1.6 eV off, no better than no change), and oxynitrides, the interface's own dipole and the other properties are unchecked.", "properties": {"barrier for holes": {"bar": "missed, with an error in a change of 0.63 eV, where 0.5 was allowed and predicting no change gives 1.03", "least_change_taken_as_resolved": "0.65 eV"}}, "failed": {"barrier for electrons": "an error in a change of 1.63 eV, against a bar of 0.50 and 1.60 for predicting no change"}}, "known_limit": "Against 12 measured cases on GaN and SiC, ten of this method's conduction edges were within about 0.8 eV, as often high as low. MgO's was about 3 eV too low, and that of an oxide of Al and Ti 1.5 eV too high. So a change in the barrier for electrons between insulators was no better than predicting none. Where our DFT code holds a lanthanide's 4f shell in the core, it uses pslibrary's PAW files with an added f projector. That projector was set by agreement with VASP, so a repeat in VASP isn't wholly independent.", "caveats": ["The learned potential treated Sm as Y. DFT has Sm with its 4f shell in the core, so the edges leave out any 4f levels.", "By our own rule, a cell is partly crystallised if its cations' strongest Bragg peak is over half a perfect crystal's. Glassy ones have 0.15 to 0.4 of it, and some lie between.", "The hybrid's gaps of these glasses can miss those of real films by about 2 eV either way. Silica's is 9.9 eV against a measured 8.9 (Afanas'ev and Stesmans, 2000), and MgO's barriers on GaN are 2.3 eV for holes and 0.1 for electrons, against a measured 1.2 and 2.8 (Supardan and colleagues, 2019)."], "quench_ps": 13.8, "partly_crystallised": false, "strongest_bragg_peak_of_the_cations": 0.174, "barriers_ev": {"electrons": 1.173, "holes": 1.563}, "r2scan_gap_at_one_k_point_ev": 2.294, "largest_force_left_ev_angstrom": 0.114, "structure_from_learned_potential": {"lattice_angstrom": [[9.567, 5.524, 0.0], [-9.567, 5.524, 0.0], [0.0, 0.0, 46.115]], "sites_fractional": [["Ga", 0.9983, 0.4972, 0.6111], ["Ga", 0.16, 0.828, 0.6098], ["Ga", 0.9843, 0.9872, 0.6107], ["Ga", 0.159, 0.3311, 0.6068], ["Ga", 0.3249, 0.6584, 0.6049], ["Ga", 0.3257, 0.1671, 0.6089], ["Ga", 0.4971, 0.4966, 0.6078], ["Ga", 0.6584, 0.8255, 0.6045], ["Ga", 0.4938, 0.9934, 0.6078], ["Ga", 0.6656, 0.3275, 0.6094], ["Ga", 0.8293, 0.6628, 0.6055], ["Ga", 0.8332, 0.1624, 0.6075], ["N", 0.1599, 0.6634, 0.5941], ["N", 0.3296, 0.0004, 0.5958], ["N", 0.1539, 0.1576, 0.5959], ["N", 0.3305, 0.4947, 0.5928], ["N", 0.4931, 0.8289, 0.5931], ["N", 0.4984, 0.3275, 0.5952], ["N", 0.6612, 0.6607, 0.5929], ["N", 0.8259, 0.993, 0.5936], ["N", 0.6627, 0.1603, 0.5954], ["N", 0.8302, 0.4942, 0.5952], ["N", 0.9961, 0.8313, 0.5942], ["N", 0.995, 0.3331, 0.5939], ["Ga", 0.1646, 0.6661, 0.5522], ["Ga", 0.3325, 0.0, 0.5528], ["Ga", 0.1645, 0.1648, 0.5528], ["Ga", 0.3334, 0.4992, 0.5513], ["Ga", 0.4991, 0.8332, 0.5512], ["Ga", 0.5002, 0.3324, 0.5525], ["Ga", 0.6657, 0.6653, 0.5511], ["Ga", 0.8336, 0.9997, 0.5517], ["Ga", 0.6664, 0.166, 0.5525], ["Ga", 0.8336, 0.4986, 0.5526], ["Ga", 0.0003, 0.8341, 0.5522], ["Ga", 0.9997, 0.3344, 0.5521], ["N", 0.0, 0.5, 0.5382], ["N", 0.1667, 0.8333, 0.5382], ["N", 0.0, 0.0, 0.5382], ["N", 0.1667, 0.3333, 0.5382], ["N", 0.3333, 0.6667, 0.5382], ["N", 0.3333, 0.1667, 0.5382], ["N", 0.5, 0.5, 0.5382], ["N", 0.6667, 0.8333, 0.5382], ["N", 0.5, 0.0, 0.5382], ["N", 0.6667, 0.3333, 0.5382], ["N", 0.8333, 0.6667, 0.5382], ["N", 0.8333, 0.1667, 0.5382], ["Ga", 0.0, 0.5, 0.4958], ["Ga", 0.1667, 0.8333, 0.4958], ["Ga", 0.0, 0.0, 0.4958], ["Ga", 0.1667, 0.3333, 0.4958], ["Ga", 0.3333, 0.6667, 0.4958], ["Ga", 0.3333, 0.1667, 0.4958], ["Ga", 0.5, 0.5, 0.4958], ["Ga", 0.6667, 0.8333, 0.4958], ["Ga", 0.5, 0.0, 0.4958], ["Ga", 0.6667, 0.3333, 0.4958], ["Ga", 0.8333, 0.6667, 0.4958], ["Ga", 0.8333, 0.1667, 0.4958], ["N", 0.1667, 0.6667, 0.4819], ["N", 0.3333, 1.0, 0.4819], ["N", 0.1667, 0.1667, 0.4819], ["N", 0.3333, 0.5, 0.4819], ["N", 0.5, 0.8333, 0.4819], ["N", 0.5, 0.3333, 0.4819], ["N", 0.6667, 0.6667, 0.4819], ["N", 0.8333, 1.0, 0.4819], ["N", 0.6667, 0.1667, 0.4819], ["N", 0.8333, 0.5, 0.4819], ["N", 0.0, 0.8333, 0.4819], ["N", 1.0, 0.3333, 0.4819], ["Ga", 0.1667, 0.6667, 0.4395], ["Ga", 0.3333, 1.0, 0.4395], ["Ga", 0.1667, 0.1667, 0.4395], ["Ga", 0.3333, 0.5, 0.4395], ["Ga", 0.5, 0.8333, 0.4395], ["Ga", 0.5, 0.3333, 0.4395], ["Ga", 0.6667, 0.6667, 0.4395], ["Ga", 0.8333, 1.0, 0.4395], ["Ga", 0.6667, 0.1667, 0.4395], ["Ga", 0.8333, 0.5, 0.4395], ["Ga", 0.0, 0.8333, 0.4395], ["Ga", 1.0, 0.3333, 0.4395], ["N", 0.0, 0.5, 0.4256], ["N", 0.1667, 0.8333, 0.4256], ["N", 0.0, 0.0, 0.4256], ["N", 0.1667, 0.3333, 0.4256], ["N", 0.3333, 0.6667, 0.4256], ["N", 0.3333, 0.1667, 0.4256], ["N", 0.5, 0.5, 0.4256], ["N", 0.6667, 0.8333, 0.4256], ["N", 0.5, 0.0, 0.4256], ["N", 0.6667, 0.3333, 0.4256], ["N", 0.8333, 0.6667, 0.4256], ["N", 0.8333, 0.1667, 0.4256], ["Ga", 0.0, 0.5, 0.3832], ["Ga", 0.1667, 0.8333, 0.3832], ["Ga", 0.0, 0.0, 0.3832], ["Ga", 0.1667, 0.3333, 0.3832], ["Ga", 0.3333, 0.6667, 0.3832], ["Ga", 0.3333, 0.1667, 0.3832], ["Ga", 0.5, 0.5, 0.3832], ["Ga", 0.6667, 0.8333, 0.3832], ["Ga", 0.5, 0.0, 0.3832], ["Ga", 0.6667, 0.3333, 0.3832], ["Ga", 0.8333, 0.6667, 0.3832], ["Ga", 0.8333, 0.1667, 0.3832], ["N", 0.1667, 0.6667, 0.3693], ["N", 0.3333, 1.0, 0.3693], ["N", 0.1667, 0.1667, 0.3693], ["N", 0.3333, 0.5, 0.3693], ["N", 0.5, 0.8333, 0.3693], ["N", 0.5, 0.3333, 0.3693], ["N", 0.6667, 0.6667, 0.3693], ["N", 0.8333, 1.0, 0.3693], ["N", 0.6667, 0.1667, 0.3693], ["N", 0.8333, 0.5, 0.3693], ["N", 0.0, 0.8333, 0.3693], ["N", 1.0, 0.3333, 0.3693], ["H", 0.3333, 1.0, 0.3472], ["H", 0.1667, 0.1667, 0.3472], ["H", 0.3333, 0.5, 0.3472], ["H", 0.5, 0.8333, 0.3472], ["H", 0.6667, 0.6667, 0.3472], ["H", 0.6667, 0.1667, 0.3472], ["H", 0.8333, 0.5, 0.3472], ["H", 0.0, 0.8333, 0.3472], ["H", 1.0, 0.3333, 0.3472], ["Ga", 0.0139, 0.5027, 0.9978], ["Ga", 0.1725, 0.8363, 0.998], ["Ga", 0.9968, 0.9992, 0.9992], ["Ga", 0.1662, 0.3221, 0.002], ["Ga", 0.3396, 0.6715, 0.0014], ["Ga", 0.3368, 0.1628, 0.9999], ["Ga", 0.5078, 0.5035, 0.9989], ["Ga", 0.6705, 0.8391, 0.002], ["Ga", 0.5029, 0.0006, 0.0031], ["Ga", 0.6707, 0.3329, 0.9996], ["Ga", 0.841, 0.6623, 0.0005], ["Ga", 0.8372, 0.1727, 0.9997], ["N", 0.1729, 0.6722, 0.0138], ["N", 0.3347, 0.997, 0.015], ["N", 0.1677, 0.1575, 0.0146], ["N", 0.3363, 0.4983, 0.0123], ["N", 0.5042, 0.8341, 0.0157], ["N", 0.5036, 0.3354, 0.013], ["N", 0.6751, 0.671, 0.0131], ["N", 0.8356, 0.0052, 0.0146], ["N", 0.6692, 0.1675, 0.0144], ["N", 0.8422, 0.4974, 0.0136], ["N", 0.0035, 0.8341, 0.0121], ["N", 0.0063, 0.3357, 0.0143], ["Ga", 0.1668, 0.6676, 0.0559], ["Ga", 0.3325, 0.9991, 0.0566], ["Ga", 0.1668, 0.1647, 0.0565], ["Ga", 0.3339, 0.4997, 0.0558], ["Ga", 0.5003, 0.8334, 0.0574], ["Ga", 0.5005, 0.3334, 0.0556], ["Ga", 0.6679, 0.667, 0.0561], ["Ga", 0.8342, 0.0015, 0.0565], ["Ga", 0.6676, 0.1673, 0.0565], ["Ga", 0.835, 0.4991, 0.0559], ["Ga", 0.0012, 0.834, 0.0555], ["Ga", 0.0006, 0.3343, 0.0562], ["N", 0.0, 0.5, 0.0702], ["N", 0.1667, 0.8333, 0.0702], ["N", 0.0, 0.0, 0.0702], ["N", 0.1667, 0.3333, 0.0702], ["N", 0.3333, 0.6667, 0.0702], ["N", 0.3333, 0.1667, 0.0702], ["N", 0.5, 0.5, 0.0702], ["N", 0.6667, 0.8333, 0.0702], ["N", 0.5, 0.0, 0.0702], ["N", 0.6667, 0.3333, 0.0702], ["N", 0.8333, 0.6667, 0.0702], ["N", 0.8333, 0.1667, 0.0702], ["Ga", 0.0, 0.5, 0.1126], ["Ga", 0.1667, 0.8333, 0.1126], ["Ga", 0.0, 0.0, 0.1126], ["Ga", 0.1667, 0.3333, 0.1126], ["Ga", 0.3333, 0.6667, 0.1126], ["Ga", 0.3333, 0.1667, 0.1126], ["Ga", 0.5, 0.5, 0.1126], ["Ga", 0.6667, 0.8333, 0.1126], ["Ga", 0.5, 0.0, 0.1126], ["Ga", 0.6667, 0.3333, 0.1126], ["Ga", 0.8333, 0.6667, 0.1126], ["Ga", 0.8333, 0.1667, 0.1126], ["N", 0.1667, 0.6667, 0.1265], ["N", 0.3333, 1.0, 0.1265], ["N", 0.1667, 0.1667, 0.1265], ["N", 0.3333, 0.5, 0.1265], ["N", 0.5, 0.8333, 0.1265], ["N", 0.5, 0.3333, 0.1265], ["N", 0.6667, 0.6667, 0.1265], ["N", 0.8333, 1.0, 0.1265], ["N", 0.6667, 0.1667, 0.1265], ["N", 0.8333, 0.5, 0.1265], ["N", 0.0, 0.8333, 0.1265], ["N", 1.0, 0.3333, 0.1265], ["Ga", 0.1667, 0.6667, 0.169], ["Ga", 0.3333, 1.0, 0.169], ["Ga", 0.1667, 0.1667, 0.169], ["Ga", 0.3333, 0.5, 0.169], ["Ga", 0.5, 0.8333, 0.169], ["Ga", 0.5, 0.3333, 0.169], ["Ga", 0.6667, 0.6667, 0.169], ["Ga", 0.8333, 1.0, 0.169], ["Ga", 0.6667, 0.1667, 0.169], ["Ga", 0.8333, 0.5, 0.169], ["Ga", 0.0, 0.8333, 0.169], ["Ga", 1.0, 0.3333, 0.169], ["N", 0.0, 0.5, 0.1828], ["N", 0.1667, 0.8333, 0.1828], ["N", 0.0, 0.0, 0.1828], ["N", 0.1667, 0.3333, 0.1828], ["N", 0.3333, 0.6667, 0.1828], ["N", 0.3333, 0.1667, 0.1828], ["N", 0.5, 0.5, 0.1828], ["N", 0.6667, 0.8333, 0.1828], ["N", 0.5, 0.0, 0.1828], ["N", 0.6667, 0.3333, 0.1828], ["N", 0.8333, 0.6667, 0.1828], ["N", 0.8333, 0.1667, 0.1828], ["Ga", 0.0, 0.5, 0.2253], ["Ga", 0.1667, 0.8333, 0.2253], ["Ga", 0.0, 0.0, 0.2253], ["Ga", 0.1667, 0.3333, 0.2253], ["Ga", 0.3333, 0.6667, 0.2253], ["Ga", 0.3333, 0.1667, 0.2253], ["Ga", 0.5, 0.5, 0.2253], ["Ga", 0.6667, 0.8333, 0.2253], ["Ga", 0.5, 0.0, 0.2253], ["Ga", 0.6667, 0.3333, 0.2253], ["Ga", 0.8333, 0.6667, 0.2253], ["Ga", 0.8333, 0.1667, 0.2253], ["N", 0.1667, 0.6667, 0.2392], ["N", 0.3333, 1.0, 0.2392], ["N", 0.1667, 0.1667, 0.2392], ["N", 0.3333, 0.5, 0.2392], ["N", 0.5, 0.8333, 0.2392], ["N", 0.5, 0.3333, 0.2392], ["N", 0.6667, 0.6667, 0.2392], ["N", 0.8333, 1.0, 0.2392], ["N", 0.6667, 0.1667, 0.2392], ["N", 0.8333, 0.5, 0.2392], ["N", 0.0, 0.8333, 0.2392], ["N", 1.0, 0.3333, 0.2392], ["H", 0.3333, 1.0, 0.2613], ["H", 0.1667, 0.1667, 0.2613], ["H", 0.3333, 0.5, 0.2613], ["H", 0.5, 0.8333, 0.2613], ["H", 0.6667, 0.6667, 0.2613], ["H", 0.6667, 0.1667, 0.2613], ["H", 0.8333, 0.5, 0.2613], ["H", 0.0, 0.8333, 0.2613], ["H", 1.0, 0.3333, 0.2613], ["O", 0.361, 0.7074, 0.7931], ["O", 0.4568, 0.1532, 0.8086], ["Ge", 0.2683, 0.5511, 0.7733], ["Ge", 0.7214, 0.503, 0.7712], ["O", 0.7781, 0.7552, 0.9228], ["O", 0.3101, 0.8986, 0.7142], ["O", 0.5921, 0.8373, 0.9108], ["O", 0.5644, 0.6048, 0.8711], ["Sm", 0.28, 0.004, 0.676], ["Ge", 0.4829, 0.8367, 0.941], ["O", 0.8108, 0.6599, 0.645], ["O", 0.9395, 0.0823, 0.8551], ["O", 0.3894, 0.1018, 0.9088], ["O", 0.7437, 0.6682, 0.7732], ["O", 0.3574, 0.9225, 0.7659], ["Sm", 0.9026, 0.2493, 0.8828], ["O", 0.0753, 0.5362, 0.9596], ["O", 0.6244, 0.7901, 0.6453], ["Sm", 0.5265, 0.0493, 0.8808], ["O", 0.382, 0.8823, 0.917], ["Ge", 0.4679, 0.6888, 0.8793], ["O", 0.051, 0.9133, 0.8347], ["Ge", 0.1059, 0.108, 0.8456], ["O", 0.8468, 0.6284, 0.9602], ["O", 0.4862, 0.9829, 0.9626], ["O", 0.8752, 0.17, 0.6456], ["Sm", 0.1863, 0.5212, 0.6804], ["O", 0.3799, 0.1583, 0.7429], ["O", 0.3743, 0.6866, 0.9615], ["O", 0.3318, 0.6671, 0.645], ["O", 0.8968, 0.4189, 0.9146], ["O", 0.0116, 0.6697, 0.8181], ["O", 0.2588, 0.6547, 0.7388], ["Ge", 0.6643, 0.212, 0.6799], ["O", 0.7092, 0.0895, 0.6895], ["Sm", 0.7463, 0.0074, 0.8289], ["O", 0.7575, 0.6648, 0.6971], ["Ge", 0.9849, 0.137, 0.7878], ["Ge", 0.5003, 0.0556, 0.7844], ["O", 0.3455, 0.1355, 0.9615], ["Ge", 0.0373, 0.1541, 0.936], ["O", 0.497, 0.1562, 0.695], ["Ge", 0.3898, 0.7864, 0.8266], ["O", 0.7114, 0.4163, 0.8057], ["O", 0.4885, 0.4794, 0.6473], ["O", 0.1847, 0.3637, 0.6457], ["Ge", 0.848, 0.0611, 0.675], ["O", 0.4269, 0.748, 0.6952], ["Ge", 0.0263, 0.0561, 0.7264], ["O", 0.5624, 0.3333, 0.8604], ["O", 0.5611, 0.8584, 0.7449], ["O", 0.334, 0.6125, 0.8474], ["Ge", 0.5448, 0.448, 0.885], ["O", 0.1331, 0.1652, 0.8085], ["O", 0.5393, 0.5362, 0.959], ["Ge", 0.343, 0.9956, 0.9427], ["Ge", 0.7771, 0.7753, 0.6668], ["Ge", 0.5405, 0.3259, 0.8222], ["O", 0.15, 0.0117, 0.7128], ["Ge", 0.1954, 0.4352, 0.8405], ["O", 0.6846, 0.1599, 0.9119], ["Ge", 0.7764, 0.2872, 0.9386], ["O", 0.0763, 0.3005, 0.9132], ["O", 0.0839, 0.5016, 0.77], ["O", 0.8783, 0.5122, 0.7617], ["O", 0.0601, 0.732, 0.8828], ["O", 0.1606, 0.2838, 0.9629], ["Ge", 0.6938, 0.5893, 0.9404], ["Ge", 0.5602, 0.2431, 0.7315], ["Ge", 0.0986, 0.7869, 0.8472], ["O", 0.5788, 0.3998, 0.7489], ["O", 0.0096, 0.5082, 0.6508], ["Ge", 0.7704, 0.9026, 0.9324], ["O", 0.0839, 0.7746, 0.7508], ["Sm", 0.0143, 0.6472, 0.9266], ["O", 0.912, 0.9427, 0.65], ["O", 0.3861, 0.3563, 0.9039], ["O", 0.2877, 0.8518, 0.8423], ["Sm", 0.681, 0.7568, 0.7339], ["O", 0.2474, 0.1052, 0.8636], ["O", 0.3629, 0.4882, 0.7561], ["O", 0.8841, 0.2089, 0.7994], ["O", 0.5371, 0.957, 0.8092], ["O", 0.1347, 0.0852, 0.919], ["O", 0.1982, 0.4205, 0.8028], ["O", 0.6775, 0.3352, 0.9599], ["O", 0.2989, 0.4054, 0.6956], ["Sm", 0.3128, 0.2825, 0.7728], ["O", 0.8559, 0.2146, 0.9607], ["Sm", 0.934, 0.4346, 0.8068], ["O", 0.6986, 0.3252, 0.6501], ["Ge", 0.3283, 0.3567, 0.6624], ["O", 0.8713, 0.0565, 0.9138], ["O", 0.9439, 0.0004, 0.9602], ["Ge", 0.4038, 0.8216, 0.7306], ["O", 0.6545, 0.8752, 0.9621], ["O", 0.6229, 0.168, 0.7584], ["O", 0.8668, 0.9608, 0.7959], ["O", 0.1607, 0.0154, 0.771], ["O", 0.3108, 0.1911, 0.6501], ["Ge", 0.2377, 0.9629, 0.7442], ["Ge", 0.2843, 0.1741, 0.8988], ["O", 0.7506, 0.8889, 0.6916], ["Sm", 0.8565, 0.5337, 0.6784], ["O", 0.2018, 0.3029, 0.8585], ["Ge", 0.4824, 0.8091, 0.6604], ["O", 0.0316, 0.4217, 0.8484], ["O", 0.1553, 0.8444, 0.6483], ["O", 0.3379, 0.6155, 0.9042], ["O", 0.7156, 0.1496, 0.8544], ["O", 0.9952, 0.1418, 0.6976], ["O", 0.7263, 0.3439, 0.7085], ["O", 0.5295, 0.8424, 0.8558], ["O", 0.896, 0.9065, 0.742], ["O", 0.1821, 0.8458, 0.9564], ["Ge", 0.0595, 0.6076, 0.7438], ["O", 0.0287, 0.5565, 0.7075], ["Sm", 0.2237, 0.4797, 0.9383], ["Sm", 0.9725, 0.8315, 0.7876], ["O", 0.4858, 0.9644, 0.6488], ["O", 0.4504, 0.3993, 0.8088], ["O", 0.0728, 0.1922, 0.7536], ["O", 0.6792, 0.4879, 0.9099]]}, "structure_after_r2scan": {"lattice_angstrom": [[9.567, 5.524, 0.0], [-9.567, 5.524, 0.0], [0.0, 0.0, 46.115]], "sites_fractional": [["Ga", 0.9992, 0.4976, 0.6112], ["Ga", 0.1591, 0.8266, 0.61], ["Ga", 0.9871, 0.9889, 0.6107], ["Ga", 0.1615, 0.3323, 0.6075], ["Ga", 0.3261, 0.6598, 0.6057], ["Ga", 0.3285, 0.1703, 0.6086], ["Ga", 0.4989, 0.4986, 0.6082], ["Ga", 0.6603, 0.8264, 0.6034], ["Ga", 0.4976, 0.9954, 0.6084], ["Ga", 0.668, 0.3295, 0.6101], ["Ga", 0.8299, 0.6659, 0.605], ["Ga", 0.8335, 0.162, 0.6079], ["N", 0.1613, 0.6633, 0.5942], ["N", 0.3313, 0.0009, 0.5967], ["N", 0.1563, 0.1598, 0.5958], ["N", 0.3315, 0.4962, 0.5933], ["N", 0.4938, 0.8301, 0.5932], ["N", 0.5011, 0.3301, 0.5953], ["N", 0.6609, 0.6607, 0.5921], ["N", 0.8282, 0.9947, 0.5934], ["N", 0.6643, 0.1626, 0.5955], ["N", 0.8317, 0.4963, 0.5954], ["N", 0.9983, 0.8332, 0.5939], ["N", 0.9962, 0.3322, 0.5944], ["Ga", 0.1649, 0.6661, 0.5523], ["Ga", 0.3327, 0.0, 0.5531], ["Ga", 0.1645, 0.1652, 0.5528], ["Ga", 0.3335, 0.4995, 0.5517], ["Ga", 0.4987, 0.8333, 0.5512], ["Ga", 0.5008, 0.333, 0.5527], ["Ga", 0.6656, 0.665, 0.5507], ["Ga", 0.8341, 0.0003, 0.5516], ["Ga", 0.6664, 0.1665, 0.5527], ["Ga", 0.8337, 0.4988, 0.5527], ["Ga", 0.0007, 0.8346, 0.5521], ["Ga", 0.9999, 0.3342, 0.5524], ["N", 0.0, 0.5, 0.5382], ["N", 0.1667, 0.8333, 0.5382], ["N", 0.0, 0.0, 0.5382], ["N", 0.1667, 0.3333, 0.5382], ["N", 0.3333, 0.6667, 0.5382], ["N", 0.3333, 0.1667, 0.5382], ["N", 0.5, 0.5, 0.5382], ["N", 0.6667, 0.8333, 0.5382], ["N", 0.5, 0.0, 0.5382], ["N", 0.6667, 0.3333, 0.5382], ["N", 0.8333, 0.6667, 0.5382], ["N", 0.8333, 0.1667, 0.5382], ["Ga", 0.0, 0.5, 0.4958], ["Ga", 0.1667, 0.8333, 0.4958], ["Ga", 0.0, 0.0, 0.4958], ["Ga", 0.1667, 0.3333, 0.4958], ["Ga", 0.3333, 0.6667, 0.4958], ["Ga", 0.3333, 0.1667, 0.4958], ["Ga", 0.5, 0.5, 0.4958], ["Ga", 0.6667, 0.8333, 0.4958], ["Ga", 0.5, 0.0, 0.4958], ["Ga", 0.6667, 0.3333, 0.4958], ["Ga", 0.8333, 0.6667, 0.4958], ["Ga", 0.8333, 0.1667, 0.4958], ["N", 0.1667, 0.6667, 0.4819], ["N", 0.3333, 1.0, 0.4819], ["N", 0.1667, 0.1667, 0.4819], ["N", 0.3333, 0.5, 0.4819], ["N", 0.5, 0.8333, 0.4819], ["N", 0.5, 0.3333, 0.4819], ["N", 0.6667, 0.6667, 0.4819], ["N", 0.8333, 1.0, 0.4819], ["N", 0.6667, 0.1667, 0.4819], ["N", 0.8333, 0.5, 0.4819], ["N", 0.0, 0.8333, 0.4819], ["N", 1.0, 0.3333, 0.4819], ["Ga", 0.1667, 0.6667, 0.4395], ["Ga", 0.3333, 1.0, 0.4395], ["Ga", 0.1667, 0.1667, 0.4395], ["Ga", 0.3333, 0.5, 0.4395], ["Ga", 0.5, 0.8333, 0.4395], ["Ga", 0.5, 0.3333, 0.4395], ["Ga", 0.6667, 0.6667, 0.4395], ["Ga", 0.8333, 1.0, 0.4395], ["Ga", 0.6667, 0.1667, 0.4395], ["Ga", 0.8333, 0.5, 0.4395], ["Ga", 0.0, 0.8333, 0.4395], ["Ga", 1.0, 0.3333, 0.4395], ["N", 0.0, 0.5, 0.4256], ["N", 0.1667, 0.8333, 0.4256], ["N", 0.0, 0.0, 0.4256], ["N", 0.1667, 0.3333, 0.4256], ["N", 0.3333, 0.6667, 0.4256], ["N", 0.3333, 0.1667, 0.4256], ["N", 0.5, 0.5, 0.4256], ["N", 0.6667, 0.8333, 0.4256], ["N", 0.5, 0.0, 0.4256], ["N", 0.6667, 0.3333, 0.4256], ["N", 0.8333, 0.6667, 0.4256], ["N", 0.8333, 0.1667, 0.4256], ["Ga", 0.0, 0.5, 0.3832], ["Ga", 0.1667, 0.8333, 0.3832], ["Ga", 0.0, 0.0, 0.3832], ["Ga", 0.1667, 0.3333, 0.3832], ["Ga", 0.3333, 0.6667, 0.3832], ["Ga", 0.3333, 0.1667, 0.3832], ["Ga", 0.5, 0.5, 0.3832], ["Ga", 0.6667, 0.8333, 0.3832], ["Ga", 0.5, 0.0, 0.3832], ["Ga", 0.6667, 0.3333, 0.3832], ["Ga", 0.8333, 0.6667, 0.3832], ["Ga", 0.8333, 0.1667, 0.3832], ["N", 0.1667, 0.6667, 0.3693], ["N", 0.3333, 1.0, 0.3693], ["N", 0.1667, 0.1667, 0.3693], ["N", 0.3333, 0.5, 0.3693], ["N", 0.5, 0.8333, 0.3693], ["N", 0.5, 0.3333, 0.3693], ["N", 0.6667, 0.6667, 0.3693], ["N", 0.8333, 1.0, 0.3693], ["N", 0.6667, 0.1667, 0.3693], ["N", 0.8333, 0.5, 0.3693], ["N", 0.0, 0.8333, 0.3693], ["N", 1.0, 0.3333, 0.3693], ["H", 0.3333, 1.0, 0.3472], ["H", 0.1667, 0.1667, 0.3472], ["H", 0.3333, 0.5, 0.3472], ["H", 0.5, 0.8333, 0.3472], ["H", 0.6667, 0.6667, 0.3472], ["H", 0.6667, 0.1667, 0.3472], ["H", 0.8333, 0.5, 0.3472], ["H", 0.0, 0.8333, 0.3472], ["H", 1.0, 0.3333, 0.3472], ["Ga", 0.0172, 0.5039, 0.9971], ["Ga", 0.1736, 0.8411, 0.9988], ["Ga", 0.9964, 0.0019, 0.9991], ["Ga", 0.163, 0.3229, 0.0022], ["Ga", 0.3375, 0.6755, 0.0006], ["Ga", 0.3364, 0.1667, 0.0007], ["Ga", 0.5077, 0.5063, 0.9992], ["Ga", 0.6697, 0.8424, 0.0019], ["Ga", 0.5033, 0.0043, 0.0035], ["Ga", 0.6707, 0.3358, 0.9997], ["Ga", 0.8423, 0.6645, 0.0007], ["Ga", 0.8352, 0.1752, 0.9994], ["N", 0.1725, 0.6755, 0.014], ["N", 0.336, 0.0013, 0.0155], ["N", 0.1667, 0.1593, 0.0151], ["N", 0.3351, 0.5012, 0.0116], ["N", 0.5033, 0.8367, 0.0157], ["N", 0.5041, 0.3392, 0.0134], ["N", 0.6756, 0.6741, 0.0129], ["N", 0.8355, 0.0081, 0.0145], ["N", 0.669, 0.1707, 0.0148], ["N", 0.8438, 0.4993, 0.0134], ["N", 0.0035, 0.8373, 0.0124], ["N", 0.0045, 0.3362, 0.0145], ["Ga", 0.1666, 0.6677, 0.0559], ["Ga", 0.3327, 0.9995, 0.0569], ["Ga", 0.1664, 0.1648, 0.0567], ["Ga", 0.3336, 0.5002, 0.0555], ["Ga", 0.5001, 0.8336, 0.0573], ["Ga", 0.5007, 0.3339, 0.0559], ["Ga", 0.6681, 0.6677, 0.056], ["Ga", 0.8342, 0.002, 0.0564], ["Ga", 0.6677, 0.1677, 0.0566], ["Ga", 0.8354, 0.4993, 0.0557], ["Ga", 0.0011, 0.8345, 0.0556], ["Ga", 1.0, 0.3343, 0.0562], ["N", 0.0, 0.5, 0.0702], ["N", 0.1667, 0.8333, 0.0702], ["N", 0.0, 0.0, 0.0702], ["N", 0.1667, 0.3333, 0.0702], ["N", 0.3333, 0.6667, 0.0702], ["N", 0.3333, 0.1667, 0.0702], ["N", 0.5, 0.5, 0.0702], ["N", 0.6667, 0.8333, 0.0702], ["N", 0.5, 0.0, 0.0702], ["N", 0.6667, 0.3333, 0.0702], ["N", 0.8333, 0.6667, 0.0702], ["N", 0.8333, 0.1667, 0.0702], ["Ga", 0.0, 0.5, 0.1126], ["Ga", 0.1667, 0.8333, 0.1126], ["Ga", 0.0, 0.0, 0.1126], ["Ga", 0.1667, 0.3333, 0.1126], ["Ga", 0.3333, 0.6667, 0.1126], ["Ga", 0.3333, 0.1667, 0.1126], ["Ga", 0.5, 0.5, 0.1126], ["Ga", 0.6667, 0.8333, 0.1126], ["Ga", 0.5, 0.0, 0.1126], ["Ga", 0.6667, 0.3333, 0.1126], ["Ga", 0.8333, 0.6667, 0.1126], ["Ga", 0.8333, 0.1667, 0.1126], ["N", 0.1667, 0.6667, 0.1265], ["N", 0.3333, 1.0, 0.1265], ["N", 0.1667, 0.1667, 0.1265], ["N", 0.3333, 0.5, 0.1265], ["N", 0.5, 0.8333, 0.1265], ["N", 0.5, 0.3333, 0.1265], ["N", 0.6667, 0.6667, 0.1265], ["N", 0.8333, 1.0, 0.1265], ["N", 0.6667, 0.1667, 0.1265], ["N", 0.8333, 0.5, 0.1265], ["N", 0.0, 0.8333, 0.1265], ["N", 1.0, 0.3333, 0.1265], ["Ga", 0.1667, 0.6667, 0.169], ["Ga", 0.3333, 1.0, 0.169], ["Ga", 0.1667, 0.1667, 0.169], ["Ga", 0.3333, 0.5, 0.169], ["Ga", 0.5, 0.8333, 0.169], ["Ga", 0.5, 0.3333, 0.169], ["Ga", 0.6667, 0.6667, 0.169], ["Ga", 0.8333, 1.0, 0.169], ["Ga", 0.6667, 0.1667, 0.169], ["Ga", 0.8333, 0.5, 0.169], ["Ga", 0.0, 0.8333, 0.169], ["Ga", 1.0, 0.3333, 0.169], ["N", 0.0, 0.5, 0.1828], ["N", 0.1667, 0.8333, 0.1828], ["N", 0.0, 0.0, 0.1828], ["N", 0.1667, 0.3333, 0.1828], ["N", 0.3333, 0.6667, 0.1828], ["N", 0.3333, 0.1667, 0.1828], ["N", 0.5, 0.5, 0.1828], ["N", 0.6667, 0.8333, 0.1828], ["N", 0.5, 0.0, 0.1828], ["N", 0.6667, 0.3333, 0.1828], ["N", 0.8333, 0.6667, 0.1828], ["N", 0.8333, 0.1667, 0.1828], ["Ga", 0.0, 0.5, 0.2253], ["Ga", 0.1667, 0.8333, 0.2253], ["Ga", 0.0, 0.0, 0.2253], ["Ga", 0.1667, 0.3333, 0.2253], ["Ga", 0.3333, 0.6667, 0.2253], ["Ga", 0.3333, 0.1667, 0.2253], ["Ga", 0.5, 0.5, 0.2253], ["Ga", 0.6667, 0.8333, 0.2253], ["Ga", 0.5, 0.0, 0.2253], ["Ga", 0.6667, 0.3333, 0.2253], ["Ga", 0.8333, 0.6667, 0.2253], ["Ga", 0.8333, 0.1667, 0.2253], ["N", 0.1667, 0.6667, 0.2392], ["N", 0.3333, 1.0, 0.2392], ["N", 0.1667, 0.1667, 0.2392], ["N", 0.3333, 0.5, 0.2392], ["N", 0.5, 0.8333, 0.2392], ["N", 0.5, 0.3333, 0.2392], ["N", 0.6667, 0.6667, 0.2392], ["N", 0.8333, 1.0, 0.2392], ["N", 0.6667, 0.1667, 0.2392], ["N", 0.8333, 0.5, 0.2392], ["N", 0.0, 0.8333, 0.2392], ["N", 1.0, 0.3333, 0.2392], ["H", 0.3333, 1.0, 0.2613], ["H", 0.1667, 0.1667, 0.2613], ["H", 0.3333, 0.5, 0.2613], ["H", 0.5, 0.8333, 0.2613], ["H", 0.6667, 0.6667, 0.2613], ["H", 0.6667, 0.1667, 0.2613], ["H", 0.8333, 0.5, 0.2613], ["H", 0.0, 0.8333, 0.2613], ["H", 1.0, 0.3333, 0.2613], ["O", 0.3063, 0.7256, 0.7945], ["O", 0.4934, 0.1621, 0.8195], ["Ge", 0.2677, 0.5813, 0.7729], ["Ge", 0.7143, 0.5224, 0.7732], ["O", 0.7747, 0.7605, 0.924], ["O", 0.3279, 0.9191, 0.7169], ["O", 0.5868, 0.8368, 0.9117], ["O", 0.5646, 0.6229, 0.8729], ["Sm", 0.2901, 0.0043, 0.6744], ["Ge", 0.4868, 0.8556, 0.9409], ["O", 0.8092, 0.6755, 0.6438], ["O", 0.9605, 0.1076, 0.8552], ["O", 0.394, 0.1221, 0.9102], ["O", 0.7306, 0.6849, 0.7763], ["O", 0.3331, 0.967, 0.7743], ["Sm", 0.9116, 0.2716, 0.8831], ["O", 0.0951, 0.5357, 0.9605], ["O", 0.6225, 0.7805, 0.6435], ["Sm", 0.5172, 0.0773, 0.8746], ["O", 0.3806, 0.8961, 0.9174], ["Ge", 0.4716, 0.7128, 0.8805], ["O", 0.0697, 0.9415, 0.8334], ["Ge", 0.1245, 0.1346, 0.8437], ["O", 0.8505, 0.634, 0.9605], ["O", 0.4911, 0.999, 0.9629], ["O", 0.8417, 0.1614, 0.6468], ["Sm", 0.1815, 0.52, 0.682], ["O", 0.3791, 0.1812, 0.7396], ["O", 0.3814, 0.703, 0.9611], ["O", 0.3358, 0.6712, 0.646], ["O", 0.8934, 0.4268, 0.9166], ["O", 0.0158, 0.6896, 0.8198], ["O", 0.2568, 0.67, 0.7375], ["Ge", 0.6843, 0.238, 0.6827], ["O", 0.7775, 0.1696, 0.6989], ["Sm", 0.7552, 0.0172, 0.8302], ["O", 0.7566, 0.6913, 0.6956], ["Ge", 0.9903, 0.1576, 0.7864], ["Ge", 0.4988, 0.0709, 0.7875], ["O", 0.3417, 0.1439, 0.9623], ["Ge", 0.0365, 0.1595, 0.9357], ["O", 0.5144, 0.1547, 0.6969], ["Ge", 0.3899, 0.8035, 0.8269], ["O", 0.7109, 0.4388, 0.8073], ["O", 0.487, 0.4821, 0.6476], ["O", 0.1831, 0.3588, 0.6469], ["Ge", 0.8574, 0.0881, 0.6788], ["O", 0.441, 0.7513, 0.6959], ["Ge", 0.0384, 0.0618, 0.7283], ["O", 0.5594, 0.3526, 0.8619], ["O", 0.5587, 0.8862, 0.747], ["O", 0.3542, 0.6345, 0.8443], ["Ge", 0.5414, 0.4655, 0.8864], ["O", 0.1421, 0.1852, 0.8062], ["O", 0.5372, 0.5411, 0.959], ["Ge", 0.3461, 0.0093, 0.9429], ["Ge", 0.7801, 0.7983, 0.6651], ["Ge", 0.5412, 0.338, 0.8238], ["O", 0.1522, 0.0089, 0.7098], ["Ge", 0.2116, 0.4585, 0.8382], ["O", 0.6785, 0.1686, 0.9103], ["Ge", 0.7654, 0.2884, 0.9382], ["O", 0.0877, 0.31, 0.9136], ["O", 0.0776, 0.5122, 0.768], ["O", 0.8803, 0.5518, 0.7635], ["O", 0.0668, 0.7574, 0.8831], ["O", 0.1547, 0.2767, 0.9638], ["Ge", 0.697, 0.5949, 0.9412], ["Ge", 0.5617, 0.2606, 0.7323], ["Ge", 0.1078, 0.8116, 0.8477], ["O", 0.5765, 0.4192, 0.7499], ["O", 0.0106, 0.5062, 0.6507], ["Ge", 0.7751, 0.9111, 0.9339], ["O", 0.094, 0.7974, 0.7502], ["Sm", 0.0381, 0.6583, 0.9267], ["O", 0.9223, 0.955, 0.6495], ["O", 0.382, 0.3717, 0.9059], ["O", 0.2972, 0.8745, 0.8447], ["Sm", 0.6656, 0.7626, 0.7344], ["O", 0.2617, 0.1288, 0.8639], ["O", 0.3934, 0.5512, 0.757], ["O", 0.8917, 0.2264, 0.8005], ["O", 0.5376, 0.9569, 0.8074], ["O", 0.1329, 0.0893, 0.9187], ["O", 0.2101, 0.4424, 0.8001], ["O", 0.67, 0.3397, 0.9601], ["O", 0.3062, 0.4032, 0.6974], ["Sm", 0.3165, 0.3228, 0.7672], ["O", 0.8463, 0.2177, 0.9607], ["Sm", 0.9337, 0.4508, 0.8079], ["O", 0.7006, 0.3354, 0.6511], ["Ge", 0.3301, 0.3563, 0.6633], ["O", 0.8699, 0.0633, 0.9141], ["O", 0.9417, 0.002, 0.96], ["Ge", 0.4091, 0.8268, 0.7281], ["O", 0.6566, 0.8892, 0.9625], ["O", 0.617, 0.1913, 0.7619], ["O", 0.8741, 0.9805, 0.7942], ["O", 0.138, 0.0426, 0.7618], ["O", 0.3169, 0.195, 0.6496], ["Ge", 0.244, 0.9856, 0.743], ["Ge", 0.2846, 0.1872, 0.8998], ["O", 0.7322, 0.9118, 0.6878], ["Sm", 0.8593, 0.5571, 0.6775], ["O", 0.2269, 0.3299, 0.8555], ["Ge", 0.4931, 0.8103, 0.6604], ["O", 0.0523, 0.4478, 0.8483], ["O", 0.1493, 0.8286, 0.6487], ["O", 0.3233, 0.6253, 0.901], ["O", 0.7273, 0.1763, 0.852], ["O", 0.0157, 0.1447, 0.6964], ["O", 0.7195, 0.3744, 0.7098], ["O", 0.5313, 0.8653, 0.8572], ["O", 0.886, 0.914, 0.7389], ["O", 0.188, 0.8566, 0.958], ["Ge", 0.0552, 0.6258, 0.7439], ["O", 0.0274, 0.574, 0.7078], ["Sm", 0.2652, 0.4843, 0.9382], ["Sm", 0.971, 0.8411, 0.7868], ["O", 0.497, 0.9663, 0.6498], ["O", 0.4451, 0.3951, 0.8069], ["O", 0.0625, 0.2151, 0.7513], ["O", 0.6747, 0.4941, 0.9104]]}, "definitions": "The barrier for holes is the channel's valence edge less the insulator's, and that for electrons is the insulator's conduction edge less the channel's. By our own rule, the glass's valence edge passes over one filled level for every 20 anions, which in oxides usually puts it 0.2 to 0.7 eV under the highest, and with nitrogen can put it further. Its conduction edge passes over up to as many empty levels that are spread over fewer than ten atoms.", "run_times": ["r²SCAN and HSE06 on the channel's crystal in our DFT code (4 atoms): 11 s on 16 vCPUs (Intel Xeon).", "melt, quench and vibrations of the glass with PET-MAD, 6 runs (114 atoms): 2,715 to 2,934 s each on 4 vCPUs (AMD EPYC).", "r²SCAN relaxation of the glass in our DFT code, 6 runs (114 atoms): 329 to 1,053 s each on 16 vCPUs (Intel Xeon).", "levels of the glass in our DFT code, once with HSE06 and twice with dielectric-dependent PBE0, 6 runs (114 atoms): 584 to 788 s each on 16 vCPUs (Intel Xeon).", "melt and quench of the insulator on the channel with PET-MAD, 10 runs (291 atoms): 1,338 to 1,993 s each on 16 vCPUs (AMD EPYC).", "r²SCAN relaxation of the stack in our DFT code, 10 runs (381 atoms): 588 to 1,429 s each on 16 vCPUs (Intel Xeon)."]}